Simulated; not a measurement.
{"formula": "Co", "space_group": "P6_3/mmc", "property": "relaxed structure and ground state", "method": {"name": "PBE+D3", "program": "dft", "in_general": "The crystal is relaxed with density functional theory in a plane-wave PAW code, using PBE+D3, with spin. That is PBE, a GGA functional, with the D3(BJ) correction for dispersion forces. DFT starts from a learned potential's guess (PET-MAD or PET-OMat) where that lies near the starting structure, and from the starting structure too where the guess goes far. A few collinear magnetic orders are tried wherever a moment survives, and the relaxation keeps the starting symmetry unless such an order lowers it. All this is at 0 K, for perfectly ordered crystals, without zero-point energy, spin–orbit coupling or a Hubbard U."}, "structure": {"cell": {"a": 2.47, "c": 3.991}, "sites": [["Co", "2c", "1/3", "2/3", 0.25]], "relaxed_in": "PBE+D3", "starting_structure": "a measured one from the Crystallography Open Database", "before_relaxation": {"space_group": "P6_3/mmc", "cell": {"a": 2.507, "c": 4.07}, "sites": [["Co", "2c", "1/3", "2/3", 0.25]]}}, "values": {"volume_Å3_per_atom": 10.54, "density_g_per_cm3": 9.28, "formation_energy_eV_per_atom": 0.0, "band_gap_eV": 0.0, "magnetic_order": "ferromagnetic", "net_spin_moment_μB_per_formula_unit": 1.59, "largest_atomic_spin_moment_μB": 1.66}, "measured": ["Measured at an unlisted temperature: a = 2.507 Å and c = 4.070 Å (Taylor and Floyd, Acta Crystallographica, 1950; COD 9010967). The relaxed volume is 4.8% smaller."], "notes_on_the_results": {"notes": ["Relaxed Co: space group P6_3/mmc, 2 atoms in the primitive cell, 10.54 Å³ per atom, 9.28 g/cm³", "Neighbours: Co has 12 Co (6 at 2.45 and 6 at 2.47 Å) [anticuboctahedron].", "Formation energy: 0.000 eV per atom, from ferromagnetic hcp Co (space group P6_3/mmc).", "Magnetism: ferromagnetic, with a net moment of 1.59 μB per formula unit (μ₀M = 1.756 T). The moments within atomic spheres, whose radii are about 0.4 of each atom's shortest bond and so grow with it, are Co 1.66 μB.", "This is the lowest state found from nine collinear starts. On the structure relaxed from parallel spins, rougher runs with fewer k-points give the states these energies in meV per Co, by the share of Co–Co pairs that are opposed: parallel, 0; half at 2.45 Å, none at 2.47 Å and half at 3.48 Å, +119; 1/3 at 2.45 Å, 2/3 at 2.47 Å and 2/3 at 3.48 Å (1.2 μB on Co), +171; 1/3 at 2.45 Å, 2/3 at 2.47 Å and all at 3.48 Å (1.1 μB on Co), +190. With each relaxed and with the full k-points, the best other state lies 108 meV per Co higher. The list leaves out further states, from +204 up.", "Band gap (PBE+D3): none, so it is a metal. The density of states at the Fermi level, averaged over about 0.1 eV, is 0.84 per eV per atom. Its spin polarisation is 63%, in favour of the minority spin."]}, "run_times": {"this_calculation": ["PBE+D3 single point, 13 runs: from 3 s (2 atoms, 3,179 k-points, light settings) to 22 s (8 atoms, 1,100 k-points, spin-polarised, light settings) on 4 vCPUs, summing to 2.1 min.", "PBE+D3 relaxation, 3 runs (spin-polarised): from 6 s (2 atoms, 5,200 k-points, 5 steps) to 13 s (4 atoms, 1,125 k-points, 7 steps) on 4 vCPUs, summing to 32 s.", "PBE+D3 relaxation (4 atoms, 6,075 k-points, spin-polarised, 7 steps): 12 s on 16 vCPUs (Intel Xeon).", "PBE+D3 single point, 2 runs (2 atoms, 3,179 k-points, spin-polarised, light settings): 6 to 12 s each on 4 vCPUs (AMD EPYC).", "PBE+D3 single point with band energies (2 atoms, 12,393 k-points, bands at 648 k-points, spin-polarised): 15 s on 4 vCPUs (Intel Xeon).", "s-dftd3, D3 dispersion energies at several volumes (2 atoms): 1 s on 4 vCPUs (Intel Xeon).", "Together these used 16 vCPU-minutes."]}}